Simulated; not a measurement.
{"formula": "ZrNbAs", "space_group": "Pnma", "property": "relaxed structure and formation energy", "method": {"name": "r²SCAN", "program": "dft", "known_error": "On compounds other than oxides and halides in our tests, it missed measured formation enthalpies by 0.06 eV per atom and volumes by 1.6% on average. Its competing phases and elements may have used any of our builds. Put on one zero, their energies agreed within 0.13 meV per atom in nine of ten, but about one magnetic run in fifty ended in another state."}, "notes": ["A learned potential took the relaxation's first steps, and DFT finished it. No distortion of lower symmetry was looked for, except any that an order of spins or orbitals brings, so the crystal may be unstable against one.", "The hull is built from a list of measured and predicted phases of these elements, in the same method. Most of those were relaxed by a learned potential and then loosely by DFT, which in a few left the potential's cell as it was.", "In our tests the cohesive energies of 22 transition metals missed by 0.4 eV per atom on average, and a compound carries its elements' errors in proportion.", "The states at the Fermi level are averaged over about 0.1 eV.", "The formation energy is relative to ω-Zr (lower in r²SCAN than its usual form), bcc Nb and black As (not its usual form).", "Our list of phases has no other structure of this formula, so none was compared."], "structure": {"cell": {"a": 7.045, "b": 3.645, "c": 8.539}, "sites": [["Zr", "4c", 0.0433, 0.25, 0.1676], ["Nb", "4c", 0.1343, 0.25, 0.5596], ["As", "4c", 0.2539, 0.25, 0.858]], "relaxed_in": "r²SCAN", "before_relaxation": {"source": "a calculated one, made by putting other elements into a structure from the Materials Project or the Crystallography Open Database and relaxing it with the learned potential PET-OMat", "space_group": "Pnma", "cell": {"a": 7.052, "b": 3.66, "c": 8.566}, "sites": [["Zr", "4c", 0.0457, 0.25, 0.1654], ["Nb", "4c", 0.1337, 0.25, 0.5586], ["As", "4c", 0.2523, 0.25, 0.8577]]}}, "values": {"formation_energy_eV_per_atom": -0.991, "energy_above_hull_meV_per_atom": 0, "cohesive_energy_eV_per_atom": 5.99, "band_gap_eV": 0.0, "states_at_fermi_level_per_eV_per_atom": 0.46, "unenhanced_sommerfeld_coefficient_mJ_per_K2_per_mol_of_atoms": 1.09, "density_g_per_cm3": 7.85, "volume_Å3_per_atom": 18.27, "magnetic_order": "none", "dimensions_of_bonding": 3, "is_polar": false, "nearest_neighbours_Å": {"Nb–As": 2.63, "Zr–As": 2.78}, "neighbours": {"Zr": "5 As (2 at 2.78, 2 at 2.83 and 1 at 3.03 Å), 6 Nb at 3.05 to 3.47 Å and 6 Zr (2 at 3.45, 2 at 3.64 and 2 at 3.79 Å)", "Nb": "4 As (2 at 2.63, 1 at 2.68 and 1 at 2.77 Å), 2 Nb at 2.82 Å and 6 Zr at 3.05 to 3.47 Å", "As": "4 Nb (2 at 2.63, 1 at 2.68 and 1 at 2.77 Å) and 5 Zr (2 at 2.78, 2 at 2.83 and 1 at 3.03 Å)"}, "lowest_mixture_of_other_formulas": [{"formula": "Zr3As2", "space_group": "Pnma", "share_of_atoms": 0.556, "formation_energy_eV_per_atom": -1.201, "structure_is_from": "the Materials Project"}, {"formula": "Nb3As", "space_group": "P4_2/n", "share_of_atoms": 0.444, "formation_energy_eV_per_atom": -0.508, "structure_is_from": "the Materials Project"}], "energy_above_that_mixture_meV_per_atom": -97}, "notes_on_the_results": {"notes": ["Through its 5 As, Zr shares edges with 6 Zr and 6 Nb, and corners with 8 Zr (Zr–As–Zr 138 to 139°) and 8 Nb. Through its 4 As, Nb shares edges with 6 Zr and 2 Nb, and corners with 8 Zr and 8 Nb (Nb–As–Nb 88 to 136°).", "The relaxed crystal is itself among the listed phases, one built by analogy with a form of ZrNbP.", "No lower state came from starting with parallel or opposed spins."]}, "run_times": {"relaxation_and_ground_state": ["The learned potential PET-MAD, first guess at the structure, which DFT may not use (12 atoms): 13 s on 4 vCPUs (AMD EPYC).", "r²SCAN single point, 9 runs (12 atoms): from 11 s (144 k-points, light settings) to 31 s (168 k-points, spin-polarised, light settings) on 4 vCPUs (AMD EPYC), summing to 3.3 min.", "r²SCAN single point, 3 runs (spin-polarised, light settings): from 10 s (12 atoms, 168 k-points) to 19 s (24 atoms, 72 k-points) on 16 vCPUs (AMD EPYC), summing to 48 s.", "r²SCAN relaxation, 2 runs (12 atoms): 11 s (168 k-points, 6 steps) and 15 s (400 k-points, 5 steps) on 16 vCPUs (AMD EPYC).", "r²SCAN single point with band energies (12 atoms, 192 k-points, bands at 200 k-points): 13 s on 16 vCPUs (AMD EPYC).", "Together these used 37 vCPU-minutes."]}}